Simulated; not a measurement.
{"formula": "YAuIn", "space_group": "P6_3/mmc", "property": "optical response and colour of a metal", "method": {"name": "r²SCAN", "program": "dft", "known_error": "In our tests on 21 metals, its reflectance near 633 nm missed the measured one by 4 percentage points in the median, but by 19 to 28 in copper, TiN and AuAl₂, and in an earlier test by 38 in VN."}, "notes": ["The spectrum is that of independent particles, without local fields or spin–orbit coupling. The free electrons' damping isn't calculated, but taken as 0.1 eV. The transitions between bands are smeared by 0.1 eV, and their lifetimes, which would smooth peaks and dips, are left out.", "A reflectance is a flat surface's at normal incidence, and the colour is that of its mirror reflection in daylight. They and ε are means over polarisations. The film is free-standing and has that mean ε, and the sunlight is AM1.5G. The sphere is far smaller than the wavelength, and a value for a range is a mean over photon energy.", "r²SCAN puts the filled d bands of Au too high, so any transitions from them begin too low, in a true metal by some tenths of an eV.", "The lowest plasmon is taken as the first energy at which ε₁ rises through zero with an ε₂ under 2, or under 5 if that zero is sharp. The strongest peak of energy loss can lie far higher. Over 8 eV ε₁ often grazes zero, so the plasmon can be many eV wide, and another zero could have counted. Its energy hasn't been tested against measurement."], "structure": {"cell": {"a": 5.046, "c": 6.218}, "sites": [["Y", "2c", "1/3", "2/3", 0.25], ["Au", "2d", "1/3", "2/3", 0.75], ["In", "2a", 0, 0, 0]], "relaxed_in": "r²SCAN", "starting_structure": "a calculated one from the Alexandria database"}, "values": {"unscreened_plasma_energy_of_free_electrons_eV": 5.7, "least_unscreened_plasma_energy_over_polarisations_eV": 5.05, "polarisation_of_plasmon_and_onset": "along c", "lowest_plasmon_eV": 12.45, "interband_onset_eV": null, "reflectance_percent": {"450 nm": 59, "550 nm": 62, "633 nm": 63, "650 nm": 62}, "permittivity_at_633_nm": {"ε1": -6.6, "ε2": 21}, "interband_ε2": {"0.5 eV": 39, "0.75 eV": 18, "1 eV": 18, "1.25 eV": 24, "1.5 eV": 22, "2 eV": 20, "3 eV": 9.0, "5 eV": 6.1}, "plasmonic_quality_−ε1/ε2_at_633_nm": 0.31, "colour_CIELAB": {"L*": 83, "a*": 0, "b*": 3, "C*": 3}, "sunlight_absorbed_by_an_opaque_piece_percent": 36, "daylight_through_a_10_nm_film_percent": 25, "width_of_hyperbolic_range_eV": 0.0, "absorption_of_a_small_sphere_in_water_um2_per_um3": {"400 to 700 nm": 19, "700 to 1350 nm": 5.6}, "mean_interband_ε2_from_800_to_2500_nm": 22}, "ground_state": {"method": "r²SCAN", "program": "dft", "energy_above_hull_meV_per_atom": 79, "magnetic_order": "none"}, "notes_on_the_results": {"notes": ["The free electrons' plasma energy is 5.70 eV (5.0 across c and 6.8 along c). The plasmon is given for light polarised along c, where the crystal conducts best. That polarisation's ε₁ first rises through zero at 4.02 eV, but with an ε₂ of 5.6 that is too damped to count as a plasmon. The lowest zero that is sharp, or has little loss, is the plasmon at 12.45 eV.", "Up to 8 eV, the mean ε₂ of the transitions between bands has a local peak of 23 at 1.3 eV. For light polarised along c, the ε₂ of the transitions between bands is already over 1 at 0.3 eV, the lowest energy that is looked at, so no onset is given. A clear window, in which it stays under 1 just above the plasmon, is looked for only where the plasmon lies under 5 eV.", "At 633 nm, by axis, ε is −1.3 + 23i across c and −17 + 18i along c. Depending on the polarisation, it reflects 57% across c and 74% along c, a contrast of 17 points.", "Between 0.5 and 5 eV, a small sphere of it in water absorbs with its most prominent peak at 3.56 eV, where its cross-section for each volume is 52 μm² per μm³ and ε is −2.7 + 4.8i for the polarisation that absorbs most. By 5 eV that cross-section has risen further, to 76. The sphere's plasmon needs ε₁ near −3.5 and a small ε₂.", "From 4.29 eV to 4.72 eV, ε₁ is negative for one polarisation and positive for another, and that is the widest of several such stretches. But to count as hyperbolic it has to be larger in size than ε₂ in both, and no such range is 0.05 eV wide. Within that stretch it comes nearest at 4.60 eV, where ε is −2.1 + 6.1i across c and 0.53 + 6.7i along c.", "The remaining notes are on the crystal's structure and ground state.", "The crystal lies 79 meV per atom above another structure of this formula, a measured one (COD 1510198) in space group P-62m."]}, "run_times": {"this_property": ["r²SCAN single point with independent-particle optics (6 atoms, 567 k-points, 94 bands, k·p interpolation between the k-points): 75 s on 4 vCPUs (Intel Xeon)."]}}